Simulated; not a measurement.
{"formula": "La2NiSb4", "space_group": "P-4m2", "property": "phonon-limited electrical resistivity", "method": {"name": "Harmonic phonons and their coupling to the electrons by linear response in r²SCAN, without spin–orbit coupling, and then the Boltzmann equation, whose result our own script scales to the converged plasma energy", "program": "dft", "known_error": "In our tests it gave 0.35 to 1.6 times the measured resistivities of 37 compounds, and typically 0.85 times."}, "notes": ["The mesh of phonons stands for a supercell 12 Å wide. The electrons' smearing of 0.4 eV, with which the phonons were calculated, can hide a weak charge-density wave. For the sums over the Fermi surface, the phonons and their coupling were interpolated onto a much denser mesh.", "The resistivity that is given without an axis is the inverse of the conductivity's mean over directions, the mean free path is a mean too, and the plasma energy a root mean square.", "Spin fluctuations are left out, and if they are strong here they would add to the resistivity.", "In our tests on 20 superconductors, λ in r²SCAN was typically 1.5 times the value inferred from experiment."], "caution": "Some of these results are doubtful; see the notes after them.", "structure": {"cell": {"a": 4.39, "c": 9.921}, "sites": [["La", "2g", 0, 0.5, 0.2361], ["Ni", "1a", 0, 0, 0], ["Sb", "1c", 0.5, 0.5, 0.5], ["Sb", "1d", 0, 0, 0.5], ["Sb", "2g", 0, 0.5, 0.8824]], "relaxed_in": "r²SCAN+rVV10", "starting_structure": "a guess, made by putting other elements into another crystal's structure, and relaxing or resizing it with learned potentials"}, "values": {"resistivity_300K_microohm_cm": 39, "resistivity_by_axis_300K_microohm_cm": {"a": 27, "c": 400}, "resistivity_rise_300K_percent_per_K": 0.35, "resistivity_77K_microohm_cm": 7.7, "resistivity_of_8nm_wire_along_best_of_three_axes_300K_microohm_cm": 41, "current_weighted_mean_free_path_300K_nm": 5.2, "drude_lifetime_300K_fs": 9.7, "electronic_thermal_conductivity_by_wiedemann_franz_300K_W_per_m_K": 19, "plasma_energy_eV": 3.6, "plasma_energy_by_axis_eV": {"a": 4.3, "c": 1.1}, "root_mean_square_fermi_speed_1e6_m_per_s": 0.52, "states_of_both_spins_at_fermi_level_per_eV_per_atom": 0.52, "electron_phonon_coupling_lambda": 0.4, "transport_electron_phonon_coupling": 0.44, "phonon_energy_below_which_half_of_the_transport_coupling_lies_meV": 12, "phonon_energy_below_which_half_of_the_resistivity_at_77K_lies_meV": 11}, "ground_state": {"method": "r²SCAN+rVV10", "program": "dft", "energy_above_hull_meV_per_atom": 11, "magnetic_order": "none"}, "notes_on_the_results": {"notes": ["The values aren't for the structure given, but for the one to which it relaxes again in r²SCAN without dispersion forces, where its volume is 1.5% larger.", "In μΩ cm, the resistivity is 1207 times the transport coupling, λ_tr, over the square of the plasma energy in eV, times 0.98 for how fully 300 K excites the phonons, and times 0.97 for the rest: the current favours the states that scatter least, and the bands change within kT of the Fermi level. The rise with temperature and the value at 77 K are by Ziman's formula, which at 77 K lay 10 to 80% above the full Boltzmann equation in our tests.", "The wire is a square one along a, the best of three directions at right angles, whose walls scatter every electron diffusely. Wires in other directions may differ: in our two tests on cubic metals, they gave up to 7% more in NiAl, and about twice as much in ReO₃.", "The mean free path isn't scaled to the converged plasma energy, and its convergence with the mesh for the Fermi surface wasn't checked. With an eighth of the points on the mesh for the Fermi surface, the resistivity comes out within 1%, and the wire's differs by under 1%. The full mesh's density of states is within 3% of the converged one. The phonons' own mesh wasn't refined. At q = (0, 0, 0.5), q = (0.5, 0, 0.5) and q = (0.5, 0.5, 0.5) in the reciprocal axes of the cell that is given, where a distortion would double the primitive cell, the phonons are merely interpolated, so an instability there could be missed."]}, "run_times": {"this_property": ["r²SCAN single point, 2 runs (7 atoms): 16 s (64 k-points) and 36 s (486 k-points) on 4 vCPUs (Intel Xeon).", "r²SCAN relaxation (7 atoms, 196 k-points, 6 steps): 30 s on 4 vCPUs (Intel Xeon).", "r²SCAN relaxation (7 atoms, 486 k-points, 5 steps): 7 s on 16 vCPUs (AMD EPYC).", "r²SCAN DFPT electron–phonon coupling with its ground state, Boltzmann resistivity and Eliashberg equations (7 atoms, 216 k-points, 8-point q-mesh, 4,096-point fine k- and q-mesh): 21 min on 60 vCPUs (Intel Xeon).", "Together these used 21 vCPU-hours."]}}